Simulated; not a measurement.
{"formula": "IrIn2Ga", "space_group": "I4_1/amd", "property": "electric field gradients and quadrupole couplings", "method": {"name": "r²SCAN", "program": "dft", "known_error": "These runs use's own PAW data, which differ from the ground state's."}, "notes": ["The gradients are for atoms at rest. Vzz is the tensor's principal value of largest size. A coupling is the size of eQVzz/h, for the isotope's tabulated quadrupole moment Q (Stone, IAEA, INDC(NDS)-0833, 2021).", "Spin–orbit coupling is left out, which can move the gradients at and beside Ir and In. In our tests it moved some heavy elements' by next to nothing, and Bi's in Bi₂Se₃ by over half.", "The remaining notes are on the crystal's structure and ground state.", "In an intermetallic compound, boride, carbide or silicide of a transition metal, the gap in r²SCAN can be too wide as well as too narrow."], "values": {"sites": {"Ir": {"Vzz_1e21_V_per_m2": -7.78, "asymmetry": 0.0, "Vzz_axis": "along c (towards a neighbouring Ga)", "isotope": "191Ir", "quadrupole_coupling_size_MHz": 153, "highest_NQR_line_MHz": 76.7}, "In": {"Vzz_1e21_V_per_m2": -47.6, "asymmetry": 0.0, "isotope": "115In", "quadrupole_coupling_size_MHz": 889, "highest_NQR_line_MHz": 148}, "Ga": {"Vzz_1e21_V_per_m2": -27.4, "asymmetry": 0.0, "isotope": "69Ga", "quadrupole_coupling_size_MHz": 113, "highest_NQR_line_MHz": 56.6}}}, "structure": {"origin_choice": 2, "cell": {"a": 10.023, "c": 4.784}, "sites": [["Ir", "4a", 0, 0.75, 0.125], ["In", "8c", 0, 0, 0], ["Ga", "4b", 0, 0.25, 0.375]], "relaxed_in": "r²SCAN", "starting_structure": "a calculated one from the Alexandria database"}, "ground_state": {"method": "r²SCAN", "program": "dft", "energy_above_hull_meV_per_atom": 83, "magnetic_order": "none"}, "notes_on_the_results": {"notes": ["By Löwdin's projections in the DFT code, Ir's d orbitals hold 8.13 electrons, and dxy + dx²−y² − (dxz + dyz)/2 − dz² is +0.10, with z along the axis of Vzz. These counts move charge from anions to cations, so they compare only between sites with like neighbours, and to about 0.03 electron. A positive imbalance makes Vzz more positive, but uneven p orbitals, which aren't counted, often outweigh it.", "The gradient at Ir is less sure than the known error says."]}, "run_times": {"this_property": ["r²SCAN single point with electric field gradients (8 atoms, 160 k-points): 16 s on 4 vCPUs (Intel Xeon).", "r²SCAN single point (8 atoms, 160 k-points): 12 s on 4 vCPUs (AMD EPYC).", "Together these used 1.9 vCPU-minutes."]}}